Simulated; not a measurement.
{"formula": "Ti2CN", "space_group": "R-3m", "property": "phonon-limited electrical resistivity", "method": {"name": "Harmonic phonons and their coupling to the electrons by linear response in r²SCAN, without spin–orbit coupling, and then the Boltzmann equation, whose result our own script scales to the converged plasma energy", "program": "dft", "known_error": "In our tests it gave 0.35 to 1.6 times the measured resistivities of 37 compounds, and typically 0.85 times."}, "notes": ["The mesh of phonons stands for a supercell 12 Å wide. The electrons' smearing of 0.4 eV, with which the phonons were calculated, can hide a weak charge-density wave. For the sums over the Fermi surface, the phonons and their coupling were interpolated onto a much denser mesh.", "The resistivity that is given without an axis is the inverse of the conductivity's mean over directions, the mean free path is a mean too, and the plasma energy a root mean square.", "The wire is a square one along the best of three directions at right angles, whose walls scatter every electron diffusely. Wires in other directions may differ: in our two tests on cubic metals, they gave up to 7% more in NiAl, and about twice as much in ReO₃.", "In our tests on 20 superconductors, λ in r²SCAN was typically 1.5 times the value inferred from experiment."], "caution": "Some of these results are doubtful; see the notes after them.", "structure": {"cell": {"a": 3.023, "c": 14.855}, "sites": [["Ti", "6c", 0, 0, 0.2508], ["C", "3a", 0, 0, 0], ["N", "3b", 0, 0, 0.5]], "relaxed_in": "r²SCAN", "starting_structure": "a calculated one from the Materials Project"}, "values": {"resistivity_300K_microohm_cm": 13, "resistivity_by_axis_300K_microohm_cm": {"a": 13, "c": 14}, "resistivity_rise_300K_percent_per_K": 0.5, "resistivity_77K_microohm_cm": 0.59, "resistivity_of_8nm_wire_along_best_of_three_axes_300K_microohm_cm": 24, "current_weighted_mean_free_path_300K_nm": 7.0, "drude_lifetime_300K_fs": 9.4, "electronic_thermal_conductivity_by_wiedemann_franz_300K_W_per_m_K": 56, "plasma_energy_eV": 6.3, "plasma_energy_by_axis_eV": {"a": 6.4, "c": 6.2}, "root_mean_square_fermi_speed_1e6_m_per_s": 0.68, "states_of_both_spins_at_fermi_level_per_eV_per_atom": 0.33, "electron_phonon_coupling_lambda": 0.46, "transport_electron_phonon_coupling": 0.6, "phonon_energy_below_which_half_of_the_transport_coupling_lies_meV": 41, "phonon_energy_below_which_half_of_the_resistivity_at_77K_lies_meV": 27}, "ground_state": {"method": "r²SCAN", "program": "dft", "energy_above_hull_meV_per_atom": 8, "magnetic_order": "none"}, "notes_on_the_results": {"notes": ["In μΩ cm, the resistivity is 1207 times the transport coupling, λ_tr, over the square of the plasma energy in eV, times 0.75 for how fully 300 K excites the phonons, and times 0.96 for the rest: the current favours the states that scatter least, and the bands change within kT of the Fermi level. The rise with temperature and the value at 77 K are by Ziman's formula, which at 77 K lay 10 to 80% above the full Boltzmann equation in our tests.", "The mean free path isn't scaled to the converged plasma energy, and its convergence with the mesh for the Fermi surface wasn't checked. With an eighth of the points on the mesh for the Fermi surface, the resistivity comes out within 1%, and the wire's differs by 4%. The full mesh's density of states is within 3% of the converged one. The phonons' own mesh wasn't refined.", "The remaining notes are on the crystal's structure and ground state.", "The crystal lies 8 meV per atom above another structure of this formula, one from our own calculations in space group I4_1/amd."]}, "run_times": {"this_property": ["r²SCAN single point (4 atoms, 256 k-points): 3 s on 4 vCPUs (Intel Xeon 6975P-C).", "r²SCAN relaxation, 2 runs (4 atoms): 9 s (864 k-points, 5 steps) and 17 s (5,324 k-points, 4 steps) on 4 vCPUs (Intel Xeon).", "r²SCAN DFPT electron–phonon coupling with its ground state, Boltzmann resistivity and Eliashberg equations (4 atoms, 864 k-points, 32-point q-mesh, 16,384-point fine k- and q-mesh): 23 min on 16 vCPUs (AMD EPYC).", "Together these used 6.2 vCPU-hours."]}}